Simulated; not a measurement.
{"formula": "BaCaSiO4", "space_group": "P2_1/m", "property": "refractive index and optical absorption", "method": {"name": "r²SCAN by independent particles, moved to HSE06's gap, without excitons, local fields, phonons or spin–orbit coupling", "program": "dft", "known_error": "In our tests on 54 crystals with direct gaps over 1.2 eV, it missed the refractive index measured below the gap by 3% on average, while Abbe numbers were about a quarter too high, and absorption near the edge was often only half the measured."}, "notes": ["The onsets share the error of HSE06's gap. In our tests on 19 crystals other than halides to which it gave over 6 eV, HSE06 missed the measured gap, mostly an edge of absorption, by 0.65 eV on average, and was usually too narrow.", "The remaining notes are on the crystal's structure and ground state.", "The gap in r²SCAN is typically 20 to 30% too narrow, by our tests."], "structure": {"cell": {"a": 5.509, "b": 5.715, "c": 7.1, "beta": 108.7}, "sites": [["Ba", "2e", 0.1985, 0.25, 0.4242], ["Ca", "2e", 0.2996, 0.25, 0.9666], ["Si", "2e", 0.7393, 0.25, 0.8214], ["O", "2e", 0.9181, 0.25, 0.0525], ["O", "2e", 0.9212, 0.25, 0.6783], ["O", "4f", 0.4549, 0.5241, 0.2231]], "relaxed_in": "r²SCAN", "starting_structure": "a calculated one from the Alexandria database"}, "values": {"refractive_index_at_long_wavelengths": 1.72, "electronic_permittivity": 2.97, "refractive_index_at_589_nm": 1.74, "refractive_index_at_589_nm_by_polarisation": {"along b": 1.73, "nearly perpendicular to the bc plane": 1.74, "at 8° from c": 1.77}, "birefringence_at_long_wavelengths": 0.037, "birefringence_at_589_nm": 0.039, "abbe_number": 56, "onset_of_direct_absorption_at_1_per_μm_eV": 6.45, "onset_above_band_gap_eV": 0.21, "onset_of_direct_absorption_at_10_per_μm_eV": 7.21, "direct_absorption_at_589_nm_per_μm": 0, "efficiency_of_an_ideal_solar_cell_0.5_μm_thick_by_direct_absorption_percent": 0.0}, "ground_state": {"method": "r²SCAN", "program": "dft", "energy_above_hull_meV_per_atom": 50, "magnetic_order": "none"}, "notes_on_the_results": {"notes": ["Every transition is moved up by 0.97 eV, which makes the least direct gap 6.24 eV, as in HSE06. That is also its band gap.", "The transition across r²SCAN's least direct gap, at Γ, is weak: its Kane energy 2|p|²/m is 0.80 eV, as a mean over polarisations. The first transition at that point whose mean Kane energy is 1 eV or more lies 0.95 eV higher.", "Some polarisation reaches 1 per μm at 6.27 eV, and at 6.87 eV all of them do, a spread of 0.60 eV. The first polarisation lies along b and the last nearly perpendicular to the bc plane, 90° apart.", "Up to 13 eV, the mean ε₂, smoothed, has a peak of 4.1 at 10.6 eV."]}, "run_times": {"this_property": ["HSE06 single point with band energies (14 atoms, 24 k-points, bands at 4 k-points): 11 s on 16 vCPUs (AMD EPYC).", "r²SCAN single point with independent-particle optics, 2 runs (14 atoms, 72 k-points): 17 s (1 k-point for the optics, 48 empty bands) and 7.4 min (65 empty bands) on 4 vCPUs (AMD EPYC).", "Together these used 34 vCPU-minutes."]}}